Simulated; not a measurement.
{"formula": "La2PdZn2", "space_group": "C2/m", "property": "relaxed structure and formation energy", "method": {"name": "r²SCAN", "program": "dft", "known_error": "On alloys and other crystals with few anions or none in our tests, it missed measured formation enthalpies by 0.05 eV per atom and volumes by 1.5% on average. Its competing phases and elements may have used any of our builds. Put on one zero, their energies agreed within 0.13 meV per atom in nine of ten, but about one magnetic run in fifty ended in another state."}, "notes": ["A learned potential took the relaxation's first steps, and DFT finished it. No distortion of lower symmetry was looked for, except any that an order of spins or orbitals brings, so the crystal may be unstable against one.", "The hull is built from a list of measured and predicted phases of these elements, in the same method. Most of those were relaxed by a learned potential and then loosely by DFT, which in a few left the potential's cell as it was.", "In our tests the cohesive energies of 22 transition metals missed by 0.4 eV per atom on average, and a compound carries its elements' errors in proportion.", "The states at the Fermi level are averaged over about 0.1 eV.", "A label such as La1 counts that element's sites, in the structure's order.", "The formation energy is relative to double hcp La, fcc Pd (ferromagnetic in r²SCAN, unlike the real metal; the moments lower that metal by about 10 meV per Pd atom) and hcp Zn.", "Our list of phases has no other structure of this formula, so none was compared."], "values": {"formation_energy_eV_per_atom": -0.544, "energy_above_hull_meV_per_atom": 34, "cohesive_energy_eV_per_atom": 3.53, "band_gap_eV": 0.0, "states_at_fermi_level_per_eV_per_atom": 0.68, "unenhanced_sommerfeld_coefficient_mJ_per_K2_per_mol_of_atoms": 1.6, "density_g_per_cm3": 7.19, "volume_Å3_per_atom": 23.79, "magnetic_order": "none", "dimensions_of_bonding": 3, "is_polar": false, "nearest_neighbours_Å": {"Zn–Zn": 2.5, "Pd–Zn": 2.63, "La–Pd": 2.95, "La–Zn": 3.04}, "neighbours": {"La1": "4 Pd (1 at 2.95, 2 at 3.18 and 1 at 3.39 Å), 7 Zn at 3.16 to 3.35 Å and 4 La (1 at 3.70, 1 at 3.71 and 2 at 3.85 Å)", "La2": "6 Zn at 3.04 to 3.42 Å, 2 Pd at 3.36 Å and 6 La at 3.70 to 3.87 Å", "Pd": "4 Zn (1 at 2.63, 2 at 2.66 and 1 at 2.78 Å) and 6 La at 2.95 to 3.39 Å", "Zn1": "3 Pd (2 at 2.66 and 1 at 2.78 Å), 1 Zn at 2.73 Å and 6 La at 3.16 to 3.34 Å", "Zn2": "1 Zn at 2.50 Å, 1 Pd at 2.63 Å (Zn–Zn–Pd 126°) and 7 La at 3.04 to 3.42 Å"}, "lowest_mixture_of_other_formulas": [{"formula": "LaZn2", "space_group": "Imma", "share_of_atoms": 0.6, "formation_energy_eV_per_atom": -0.4, "structure_is_from": "the Materials Project"}, {"formula": "LaPd", "space_group": "Cmcm", "share_of_atoms": 0.4, "formation_energy_eV_per_atom": -0.844, "structure_is_from": "the Materials Project"}], "energy_above_that_mixture_meV_per_atom": 34}, "structure": {"cell": {"a": 10.229, "b": 4.658, "c": 11.012, "beta": 114.91}, "sites": [["La", "4i", 0.0131, 0, 0.3372], ["La", "4i", 0.204, 0, 0.1164], ["Pd", "4i", 0.2717, 0, 0.6554], ["Zn", "4i", 0.3527, 0, 0.444], ["Zn", "4i", 0.4997, 0, 0.1132]], "relaxed_in": "r²SCAN", "before_relaxation": {"source": "a calculated one from the Alexandria database", "space_group": "C2/m", "cell": {"a": 10.382, "b": 4.635, "c": 11.055, "beta": 114.79}, "sites": [["La", "4i", 0.0137, 0, 0.3377], ["La", "4i", 0.1989, 0, 0.1155], ["Pd", "4i", 0.2732, 0, 0.6597], ["Zn", "4i", 0.3524, 0, 0.4426], ["Zn", "4i", 0.4931, 0, 0.1132]]}}, "notes_on_the_results": {"notes": ["No lower state came from starting with parallel or opposed spins."]}, "run_times": {"relaxation_and_ground_state": ["The learned potential PET-MAD, first guess at the structure, which DFT may not use (10 atoms): 14 s on 4 vCPUs (AMD EPYC).", "r²SCAN single point, 3 runs (10 atoms): from 14 s (144 k-points, light settings) to 27 s (50 k-points, spin-polarised) on 4 vCPUs (AMD EPYC), summing to 58 s.", "r²SCAN single point, 9 runs: from 12 s (10 atoms, 144 k-points, spin-polarised, light settings) to 37 s (20 atoms, 72 k-points, spin-polarised, light settings) on 16 vCPUs (AMD EPYC), summing to 2.8 min.", "r²SCAN relaxation (10 atoms, 200 k-points, 8 steps): 26 s on 16 vCPUs (AMD EPYC).", "r²SCAN single point with band energies (10 atoms, 240 k-points, bands at 278 k-points): 21 s on 16 vCPUs (AMD EPYC).", "Together these used 61 vCPU-minutes."]}}